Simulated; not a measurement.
{"material": "amorphous P₁₀As₅Te₅₀S₃₅", "nominal_atomic_percent": {"As": 5.0, "P": 10.0, "S": 35.0, "Te": 50.0}, "how_its_cells_were_made": "A learned potential (a NEP) cooled 6 melts of about 100 atoms (starting temperature 1200 K) at 0.7 K/ps, under 0.3 GPa, and another, PET-MAD, annealed them. VASP, in r²SCAN+rVV10 without spin, then relaxed each glass's atoms and volume at 0 K. The melts were cooled under a load, which was chosen to bring six trial glasses near their measured densities. So fast a quench leaves more disorder than a real glass has, and the composition may really crystallise or unmix.", "cells": 6, "density": {"method": "The volume that VASP's r²SCAN+rVV10 gave after the learned potential's quench.", "known_error": "It was about 4% under the measured density in 32 chalcogenide glasses and films.", "g_per_cm3": 4.37}, "thermal_conductivity": {"method": "Calculated by the harmonic theory of Allen and Feldman, in r²SCAN+rVV10 without spin, by our plane-wave PAW DFT code. That relaxed each cell's atoms again at its volume, to 0.003 eV/Å, and found its force constants by perturbation theory, at 300 eV and Γ. They were interpolated to 4×4×4 wavevectors, with the long-ranged forces of the Born charges. Those forces are left out in cells 3, 4, 5 and 6, where the filled and empty levels at that k-point, which may be a defect's, lie within 0.5 eV, and the levels there are smeared by 0.05 eV. A mode's diffusivity sums its couplings to the others by the heat flux, and we gave that sum's delta function a Gaussian's standard deviation of 0.38 to 0.42 meV, which is four spacings of the lower half of the modes. The modes have Bose–Einstein statistics, and the structure is frozen at every temperature. Anharmonicity, the long free paths of sound waves, any electrons' heat and a film's interfaces are left out.", "known_error": "It usually reads low, and it failed its check on changes. For about 35 chalcogenide glasses and films at room temperature, it gave a median of about 0.75 of the measured value, and 0.6 to 1.15 for eight in ten. Most bulk selenides read about 0.7, as did Ge₂Sb₂Te₅, the best-measured film, while one laboratory's films and two Te-rich glasses mostly read high. It followed the changes among bulk Ge–Ga–Se glasses, but among like tellurides it did worse than assuming none. Other temperatures are unchecked, and many such glasses soften or crystallise below 600 K.", "numerical_tests": "In tests on about ten chalcogenide cells, another k-point moved the value at 300 K by up to 4%, and the recommended 500 eV by about 1% at most. Leaving out the Born charges' forces lowered it by 2 to 6%. VASP's force constants, with our own sum, gave 7% more in one cell. Twice the atoms moved GeSe₂'s by −1 ± 3%.", "cautions": ["Some of these results are doubtful; see the notes after them."], "at_300_k_w_per_m_k": 0.135, "its_standard_error_over_the_cells": 0.002, "by_cell_at_300_k_w_per_m_k": {"1": 0.137, "2": 0.14, "3": 0.13, "4": 0.136, "5": 0.14, "6": 0.128}, "thermal_diffusivity_at_300_k_mm2_per_s": 0.11, "by_temperature_w_per_m_k": {"100 K": 0.125, "150 K": 0.131, "200 K": 0.133, "250 K": 0.134, "300 K": 0.135, "400 K": 0.136, "500 K": 0.136, "600 K": 0.137}, "notes_on_the_results": {"cautions": ["In cell 6, some interpolated modes away from Γ are imaginary, and are left out."]}}, "minimum_thermal_conductivity": {"method": "Cahill and Pohl's formula, for comparison, with the speeds of sound from Voigt's averages of VASP's r²SCAN+rVV10 elastic constants. For those a learned potential proposed how the ions follow a strain.", "known_error": "It reads high. For about 35 chalcogenides, the value at 300 K was a median 1.3 times the measured one, and 1.1 to 2.1 for eight in ten. Such cells' Young's moduli average about 14% under the measured ones, so the speeds are probably a little low.", "longitudinal_and_transverse_speeds_km_per_s": [2.3, 1.25], "at_300_k_w_per_m_k": 0.27, "at_high_temperature_w_per_m_k": 0.27}, "thermodynamics": {"method": "Our harmonic sums over the same r²SCAN+rVV10 modes of our DFT code, at constant volume.", "known_error": "They weren't checked against measurements. They leave out anharmonicity, expansion, the glass transition and the configurational entropy.", "heat_capacity_j_per_g_k": {"100 K": 0.205, "150 K": 0.24, "200 K": 0.26, "250 K": 0.273, "300 K": 0.281, "400 K": 0.29, "500 K": 0.295, "600 K": 0.298}, "vibrational_entropy_at_300_k_j_per_k_and_mole_of_atoms": 41.1, "zero_point_energy_mev_per_atom": 30.9}, "vibrations": {"method": "Our sums over the same harmonic r²SCAN+rVV10 modes and Allen–Feldman diffusivities of our DFT code, with the cells pooled. A participation ratio is 1 where all atoms share a mode's energy equally.", "known_error": "They weren't checked against measurements. In four cells of various glasses, VASP's wavenumbers agreed within about 5 cm⁻¹ (root mean square). So small a cell describes the lowest band poorly, and overstates a localised mode's participation ratio.", "columns": ["per cent of the modes", "their mean diffusivity in mm²/s", "per cent of the conductivity at 300 K", "their mean participation ratio at Γ", "per cent of the infrared intensity at Γ, by the Born charges of cells 1 and 2"], "by_wavenumber_per_cm": {"0 to 50": [19.0, 0.274, 51.2, 0.36, 3.9], "50 to 100": [24.9, 0.141, 34.2, 0.35, 11.1], "100 to 150": [15.4, 0.06, 8.8, 0.22, 9.3], "150 to 200": [14.1, 0.029, 3.8, 0.15, 5.4], "200 to 250": [5.5, 0.015, 0.7, 0.1, 5.6], "250 to 300": [4.1, 0.014, 0.5, 0.07, 8.3], "300 to 350": [4.2, 0.007, 0.2, 0.05, 7.8], "350 to 400": [3.6, 0.004, 0.1, 0.06, 5.2], "400 to 450": [2.0, 0.005, 0.1, 0.05, 5.6], "450 to 500": [2.2, 0.006, 0.1, 0.05, 5.8], "500 to 550": [2.3, 0.017, 0.2, 0.05, 9.0], "550 to 600": [0.6, 0.009, 0.0, 0.03, 6.0], "600 to 650": [1.4, 0.004, 0.0, 0.03, 11.3], "650 to 700": [0.6, 0.002, 0.0, 0.02, 4.8], "700 to 750": [0.1, 0.001, 0.0, 0.02, 0.9]}}, "run_times": ["r²SCAN+rVV10 relaxation, perturbation theory with a field and Allen–Feldman sums in our DFT code, 2 runs (97 to 101 atoms): 655 to 978 s each on 16 vCPUs (AMD EPYC).", "r²SCAN+rVV10 relaxation, perturbation theory and Allen–Feldman sums in our DFT code, 4 runs (96 to 104 atoms): 745 to 1,010 s each on 16 vCPUs (AMD EPYC)."]}